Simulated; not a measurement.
{"formula": "CuScSeS", "space_group": "C2/m", "property": "Seebeck coefficient against doping and temperature", "of": {"carriers": "holes"}, "method": {"name": "Boltzmann equation at a constant relaxation time, on HSE06's bands with spin–orbit coupling, as our own script fitted them to its levels and r²SCAN's", "program": "The DFT code and BoltzTraP2 26.3.1", "known_error": "In our tests on 16 doped crystals with gaps under 1 eV in r²SCAN, it missed 66 measured coefficients by 20 μV/K in the median, and nine in ten by under 70."}, "notes": ["BoltzTraP2 interpolated the bands from 527 k-points that symmetry leaves distinct, and misses further points near the edges by about 1 meV.", "Each mass is that of one parabolic band with as many holes and the same conductivity or Seebeck coefficient.", "The values without an axis are for grains of all orientations side by side. In so low a symmetry the axes are the conductivity's principal ones, which are found anew at each doping and temperature.", "While one sign of carrier conducts, the coefficient depends on how the relaxation time changes with energy, and not on its length. The second set of values has scattering in proportion to the density of states, which in doped crystals missed measurements by more, nearly always falling short, and sometimes had the wrong sign.", "Doping only moves the Fermi level in the static crystal's bands, which is crude at 10²¹ per cm³. Phonon drag and polarons are left out, and whether the crystal can be so doped or so heated isn't calculated.", "The remaining notes are on the crystal's structure and ground state.", "r²SCAN puts Cu's and Ag's filled d levels too high, so such a compound's gap is typically 0.6 to 1.1 eV too narrow, and can close."], "caution": "Some of these results are doubtful; see the notes after them.", "structure": {"cell": {"a": 13.948, "b": 3.779, "c": 6.601, "beta": 115.74}, "sites": [["Cu", "4i", 0.0648, 0, 0.3909], ["Sc", "4i", 0.2534, 0, 0.2649], ["Se", "4i", 0.1269, 0, 0.8069], ["S", "4i", 0.3655, 0, 0.6914]], "relaxed_in": "r²SCAN", "starting_structure": "a calculated one, made by putting other elements into a structure from the Materials Project or the Crystallography Open Database and relaxing it with the learned potential PET-OMat"}, "values": {"net_doping_per_cm3": [1e+18, 1e+19, 1e+20, 1e+21], "seebeck_coefficient_microvolt_per_K": {"300 K": [394, 207, 83, 53], "600 K": [522, 329, 174, 96], "900 K": [622, 426, 251, 130]}, "seebeck_coefficient_with_scattering_by_density_of_states_microvolt_per_K": {"300 K": [328, 145, 16, 26], "600 K": [426, 232, 68, 41], "900 K": [497, 301, 124, 55]}, "seebeck_coefficient_by_axis_microvolt_per_K": {"best conducting": {"300 K": [389, 201, 67, 52], "600 K": [501, 307, 149, 94], "900 K": [595, 399, 227, 128]}, "second": {"300 K": [397, 211, 91, 54], "600 K": [528, 335, 178, 98], "900 K": [628, 432, 262, 131]}, "third": {"300 K": [408, 224, 117, 52], "600 K": [573, 381, 222, 96], "900 K": [669, 473, 282, 131]}}, "conductivity_over_relaxation_time_1e18_per_ohm_m_s": {"300 K": [0.064, 0.62, 4.7, 34], "600 K": [0.051, 0.5, 4.3, 34], "900 K": [0.043, 0.42, 4.0, 34]}, "conductivity_over_relaxation_time_by_axis_1e18_per_ohm_m_s": {"best conducting": {"300 K": [0.12, 1.1, 7.5, 38], "600 K": [0.083, 0.8, 6.3, 39], "900 K": [0.062, 0.61, 5.3, 39]}, "second": {"300 K": [0.051, 0.49, 4.0, 37], "600 K": [0.042, 0.41, 3.7, 36], "900 K": [0.036, 0.36, 3.5, 35]}, "third": {"300 K": [0.027, 0.27, 2.7, 27], "600 K": [0.028, 0.28, 2.9, 28], "900 K": [0.03, 0.3, 3.1, 28]}}, "undoped_seebeck_coefficient_microvolt_per_K": {"900 K": 218}, "undoped_seebeck_coefficient_with_scattering_by_density_of_states_microvolt_per_K": {"900 K": 751}, "undoped_seebeck_coefficient_by_axis_microvolt_per_K": {"best conducting": {"900 K": 326}, "second": {"900 K": -127}, "third": {"900 K": 635}}, "undoped_conductivity_over_relaxation_time_1e18_per_ohm_m_s": {"900 K": 0.00036}, "undoped_conductivity_over_relaxation_time_by_axis_1e18_per_ohm_m_s": {"best conducting": {"900 K": 0.00048}, "second": {"900 K": 0.0004}, "third": {"900 K": 0.00021}}, "undoped_carriers_of_each_sign_per_cm3": {"900 K": 5300000000000000.0}, "fermi_level_below_the_valence_band_top_eV": {"300 K": [-0.05, 0.02, 0.13, 0.36], "600 K": [-0.17, -0.05, 0.1, 0.35], "900 K": [-0.33, -0.15, 0.05, 0.32]}, "conductivity_mass_in_electron_masses": {"300 K": [0.44, 0.46, 0.59, 0.83], "600 K": [0.55, 0.56, 0.65, 0.82], "900 K": [0.66, 0.66, 0.71, 0.83]}, "seebeck_mass_in_electron_masses": {"300 K": [0.46, 0.47, 0.63, 1.8], "600 K": [0.62, 0.64, 0.82, 1.7], "900 K": [0.9, 0.92, 1.1, 1.7]}, "highest_power_factor_over_relaxation_time_1e10_W_per_m_K2_s": {"300 K": 9.5, "600 K": 31, "900 K": 57}, "doping_at_that_power_factor_per_cm3": {"300 K": 1e+21, "600 K": 1e+21, "900 K": 1e+21}, "seebeck_coefficient_at_that_power_factor_microvolt_per_K": {"300 K": 53, "600 K": 96, "900 K": 130}, "with_a_coefficient_of_at_least_100_microvolt_per_K": {"highest_power_factor_over_relaxation_time_1e10_W_per_m_K2_s": {"300 K": 3.1, "600 K": 30}, "doping_at_that_power_factor_per_cm3": {"300 K": 6e+19, "600 K": 9e+20}, "seebeck_coefficient_at_that_power_factor_microvolt_per_K": {"300 K": 100, "600 K": 101}}, "gap_of_these_bands_eV": 1.63}, "ground_state": {"method": "r²SCAN", "program": "dft", "energy_above_hull_meV_per_atom": 1, "magnetic_order": "none"}, "notes_on_the_results": {"notes": ["The bands are r²SCAN's, corrected by a fit to HSE06's own levels at 43 k-points. Near the edges the fit misses a point that is left out of it by about 6 meV, on average.", "The bands have a gap of 1.63 eV, against a gap of 0.98 eV in r²SCAN with spin–orbit coupling.", "Within 0.3 eV of their top, the valence bands have maxima at Γ (one valley) and at Γ (one valley, 0.15 eV lower).", "The undoped values hang on the gap, and the coefficient above all on the assumption that electrons and holes have the same relaxation time. At 900 K they hold only for a perfect crystal, since a real one's defects can outnumber so few carriers. At 900 K the coefficient can be tens of μV/K off, since the sums count no state over 18 kT from the Fermi level. At 300 and 600 K the gap is too wide for the sums to give them.", "The highest power factor is sought among the dopings of 10¹⁷ to 10²¹ per cm³ that give the coefficient the carriers' own sign, and leave the Fermi level within 0.5 eV of the gap. At 300, 600 and 900 K it is still rising at one of those limits. At 300 and 600 K its coefficient is under 100 μV/K in size, so the carriers' own conduction of heat would leave a poor thermoelectric."]}, "run_times": {"this_property": ["r²SCAN+SOC single point with band energies, 8 runs (8 atoms, 60 k-points): from 11 s (bands at 13 k-points) to 28 s (bands at 116 k-points) on 16 vCPUs (AMD EPYC), summing to 2.6 min.", "Gaussian-process model of a hybrid's correction to the bands, 3 runs: 2 s each on 4 vCPUs (Intel Xeon), summing to 6 s.", "HSE06+SOC single point with band energies, 2 runs (8 atoms, 36 k-points, light settings): 70 s (bands at 12 k-points) and 76 s (bands at 18 k-points) on 16 vCPUs (AMD EPYC).", "BoltzTraP2, band interpolation and Boltzmann transport (8 atoms, 9 bands, 527 irreducible k-points): 9 s on 4 vCPUs (Intel Xeon).", "BoltzTraP2, band interpolation and search for valleys (8 atoms, 9 bands, 527 irreducible k-points): 7 s on 4 vCPUs (Intel Xeon).", "Together these used 81 vCPU-minutes."]}}